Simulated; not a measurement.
{"subject": "Segregation of B as an interstitial to the coincidence interface of Si-terminated CoSi2(111) with Si-terminated 3C-SiC(111)", "series": ["Guests as interstitials at the coincidence interface of Si-terminated CoSi2(111) with Si-terminated 3C-SiC(111), in which the guest changes", "B as an interstitial at the interfaces of CoSi2 (fluorite), in which the other material or the faces that meet changes"], "method": "Plane-wave PAW r²SCAN, at a cutoff of 510 eV, with no spin–orbit coupling, zero-point energy or entropy. The periodic cell has 212 sites and one guest for every 1.10 nm² of the interface, 11.3 Å from its images. Its size is fixed, and its second interface, whose atoms are held, is 12.5 Å away across the CoSi2. The learned potential PET-MAD proposed forms at the interface from 66 starts. r²SCAN relaxed 5 of those forms, mostly the likeliest to be lowest. The perfect crystal, in a cell of 96 sites, was searched likewise. The potential also started the guest on the host's sites, with that atom pushed into a hole or onto the face, and in further holes. Forms that DFT found lower from those are included. Throughout, the perfect crystal included, the guest is an added atom. It may prefer another sort of site, which isn't compared here. A guest beside a vacancy wasn't tried, and a large one may lie lower there. Nor was it tried on the sites of the SiC or inside that, where it may lie lower. Relaxations ran to 0.015 eV/Å, looser than the program's default, on 4 k-points with a Gaussian smearing of 0.25 eV. Each energy is a single point on 25 k-points, at a smearing of 0.15 eV, with a search for lower electronic states, extrapolated to no smearing. In those the program solves a few k-points and interpolates to the rest, which isn't its default, and the search's trials take a coarser mesh. The other cells' meshes are about as dense. The other methods are such single points on r²SCAN's lowest structures, scaled to their own volume of CoSi2: PBEsol (390 eV, lengths × 0.9993) and RPBE (390 eV, lengths × 1.0144). Neighbours are an element's atoms up to 1.25 times as far as its nearest. A segregation energy is a form's energy less that of the guest's lowest form in the perfect crystal, so a negative one means that the interface binds it. Whether the guest would dissolve or precipitate isn't tested.", "known_errors": "In our tests on 6 cases at interfaces, twice the area moved the lowest segregation energy by 0.04 eV on average (8% of the mean size, and at most 0.11 eV), and the change in the work of separation by 0.07 eV on average (8% of the mean size, and at most 0.18 eV). Harder searches on other potentials found a form over 0.05 eV lower, in the bulk or at the interface, in none of 20 random cases, and on the faces in 4 of 20. None of those tests had a compound wire or SiO2. An added guest in a conducting compound has many forms. ", "lab_check": "Too few measurements could be compared to pass or fail our segregation energies at interfaces. Against the only one, a loosely measured enthalpy at Al's interface with Al₂O₃, r²SCAN bound the guest too weakly, by 57% of the measured size.", "clean_interface": {"method": "r²SCAN", "surface_cells_of_wire_and_partner": [9, 13], "angle_between_their_shortest_lattice_vectors_deg": 13.9, "wire_strain_percent": 0, "partner_principal_strains_percent": [1.5, 1.5], "wire_thickness_A": 12.5, "partner_thickness_A": 10.2, "wire_atoms_in_a_full_layer": 27, "wire_atoms_added_at_the_interface": 0, "wires_outer_layers": [{"atoms": 27, "spacing_from_the_partners_first_layer_A": 2.81}], "pairs_across_the_interface": {"Co-C": {"shortest_A": 3.48}, "Co-Si": {"shortest_A": 2.53, "within_2.84_A": {"pairs_per_nm2": 5.4, "mean_A": 2.58}}, "Si-C": {"shortest_A": 2.94}, "Si-Si": {"shortest_A": 2.36, "within_2.66_A": {"pairs_per_nm2": 8.2, "mean_A": 2.46}}}, "a_layer_of_the_wire": "It has 3 planes, over which its values are means. The outermost plane is 2.18 Å from the partner's first layer.", "work_of_separation_J_m2": 2.98, "work_of_parting_one_layer_within_the_wire_J_m2": 3.09, "found_by": "learned potentials' searches over translations and the number of the wire's formula units, with the lowest forms relaxed in r²SCAN. The orientation and termination were chosen, and the interface was kept sharp."}, "in_the_perfect_crystal": [{"form": "on a site of Co, whose atom it has pushed into a hole", "r²SCAN": {"site_without_the_guest": {"neighbours": "8 Si at a mean 2.30 Å", "Voronoi_volume_A3": 10.6}, "guest_to_the_pushed_atom_A": 4.66, "guest_to_neighbours_A": {"Si": [2.19, 2.24, 2.27, 2.28, 2.28, 2.32, 2.32, 2.32]}, "guest_Voronoi_volume_A3": 10.2, "largest_move_of_the_host_but_for_the_pushed_atom_A": 0.17, "guest_Bader_charge_e": -1.62}}, {"form": "interstitial", "r²SCAN": {"nearest_site_of_the_clean_cell_A": 1.35, "guest_to_neighbours_A": {"Si": [1.87, 2.27, 2.27, 2.27], "Co": [2.05, 2.05, 2.05]}, "guest_Voronoi_volume_A3": 9.2, "largest_move_of_the_host_A": 0.52, "guest_Bader_charge_e": -0.97, "above_the_lowest_eV": 1.61}}], "at_the_interface": [{"form": "interstitial, 0.7 Å from the plane", "such_places_per_nm2": 0.91, "r²SCAN": {"nearest_site_of_the_clean_cell_A": 1.63, "guest_to_neighbours_A": {"Si": [1.97, 1.98, 2.32, 2.32, 2.32], "Co": [2.25, 2.25, 2.25]}, "guest_Voronoi_volume_A3": 9.7, "largest_move_of_the_host_A": 0.35, "guest_Bader_charge_e": -1.4, "segregation_energy_eV": -1.41}}, {"form": "interstitial, 0.7 Å from the plane", "such_places_per_nm2": 2.72, "r²SCAN": {"nearest_site_of_the_clean_cell_A": 1.64, "guest_to_neighbours_A": {"Si": [2.0, 2.0, 2.15, 2.4, 2.41], "Co": [2.12, 2.26, 2.31]}, "guest_Voronoi_volume_A3": 9.6, "largest_move_of_the_host_A": 0.84, "guest_Bader_charge_e": -1.37, "segregation_energy_eV": -0.26}}, {"form": "interstitial, 0.3 Å from the plane, towards the SiC", "such_places_per_nm2": 2.72, "r²SCAN": {"nearest_site_of_the_clean_cell_A": 1.62, "guest_to_neighbours_A": {"C": [1.65], "Si": [1.88, 1.97, 2.12], "Co": [2.01]}, "guest_Voronoi_volume_A3": 9.5, "largest_move_of_the_host_A": 0.21, "guest_Bader_charge_e": -0.8, "segregation_energy_eV": 0.5}}], "lowest_form": {"segregation_energy_eV": {"r²SCAN": -1.41, "PBEsol": -1.15, "RPBE": -1.37}, "agreement": "The methods agree on the sign. In r²SCAN, PBEsol and RPBE the interface binds the guest. They span 0.26 eV, or 18% of the largest."}, "cohesion": {"method": "The cell is parted between its two materials by 13 Å of vacuum, with a dipole correction, and relaxed. The change in the work of separation is the guest's energy on the faces less that in its lowest form at the interface (Rice and Wang's measure), so a positive one strengthens it and a negative one embrittles it. This is ideal brittle parting, with no plasticity, and it matters only as far as the guest gathers there. r²SCAN relaxed 5 of the potential's forms on the faces. The two materials stay joined at the cell's second interface.", "lab_check": "This sort missed its lab check, of the sign of a guest's effect on adhesion. With the guest in the lowest form that counted on either face, r²SCAN (in some cases r²SCAN+rVV10) had the right sign in 12 of 13 cases where it lowers a measured adhesion, and in 6 of 11 where it raises one (3 of 11 before we found values on oxides' faces unsound, and stopped counting them). With the guest kept on the wire's face those were 9 of 13 and 9 of 11. Most of the measurements are loose, and a bare face can be far more reactive than a real one.", "doubts": ["Some of these results are doubtful; see the notes after them."], "with_the_guest_on_the_face_of_the_wire": {"form": "added, 0.7 Å beneath the outermost plane of the face of CoSi2, though open to the vacuum, on a site of Co, whose atom it has pushed out", "r²SCAN": {"site_without_the_guest": {"neighbours": "7 Si at a mean 2.29 Å"}, "guest_to_the_pushed_atom_A": 4.67, "guest_to_neighbours_A": {"Si": [2.16, 2.17, 2.27, 2.27, 2.27, 2.29, 2.34]}, "largest_move_of_the_host_but_for_the_pushed_atom_A": 0.18, "guest_Bader_charge_e": -1.51, "change_in_work_function_eV": -0.19, "segregation_energy_eV": -0.97}, "change_in_work_of_separation_eV_per_guest": {"r²SCAN": 0.44, "PBEsol": 0.23, "RPBE": 0.5}, "at_this_coverage": {"r²SCAN": {"J_m2": 0.06, "percent_of_the_clean_work": 2.1}}, "agreement": "The methods agree on the sign. In r²SCAN, PBEsol and RPBE it raises the work of this parting, which isn't the easiest. They span 0.27 eV, or 54% of the largest."}, "with_the_guest_on_the_face_of_the_other_material": {"form": "added, 1.0 Å beyond the outermost plane of the face of SiC", "r²SCAN": {"guest_to_neighbours_A": {"C": [1.79], "Si": [1.99, 1.99, 1.99]}, "largest_move_of_the_host_A": 0.24, "guest_Bader_charge_e": -1.1, "change_in_work_function_eV": 0.04, "segregation_energy_eV": -1.4}, "change_in_work_of_separation_eV_per_guest": {"r²SCAN": 0.02, "PBEsol": -0.34, "RPBE": -0.2}, "at_this_coverage": {"r²SCAN": {"J_m2": 0.0, "percent_of_the_clean_work": 0.1}}, "agreement": "In PBEsol and RPBE it lowers the work of separation of the interface. In r²SCAN the value is within 0.05 eV of zero. They span 0.36 eV, or 106% of the largest."}, "notes_on_the_results": {"doubts": ["In a form that counts on the faces, the pushed Co atom lies 4.7 Å from the guest. So they're nearly two separate defects, which may gain more by parting further than was allowed.", "In r²SCAN, PBEsol and RPBE, on the faces, the cell without the guest is magnetic, and the guest can change its moments."]}}, "structure": {"about": "The lowest form at the interface, relaxed in r²SCAN, in Å, from the guest outwards. The interface is normal to z.", "cell": [[11.276, 0.0, 0.0], [-5.638, 9.765, 0.0], [0.0, 0.0, 22.622]], "atoms": "B 0.00 0.00 0.00; Si 0.00 0.00 1.97; Si 0.00 0.00 -1.98; Co 0.18 2.08 -0.83; Co 1.71 -1.20 -0.82; Co -1.89 -0.89 -0.83; Si 2.08 0.98 -0.31; Si -0.19 -2.29 -0.31; Si -1.89 1.31 -0.31; C 1.26 1.28 2.54; C 0.48 -1.73 2.54; C -1.74 0.45 2.54; Si 2.19 -2.16 1.81; Si 0.78 2.98 1.81; Si -2.97 -0.82 1.81; Si 2.99 0.80 1.90; Si -2.19 2.18 1.89; Si -0.80 -2.99 1.90; Si -1.90 -1.06 -3.27; Si 0.03 2.18 -3.27; Si 1.87 -1.12 -3.27; Si 3.71 -0.08 -1.76; Si -1.92 -3.17 -1.76; Si -1.79 3.25 -1.76; Co 0.00 0.00 -4.11; Si 1.91 3.31 -1.79; Si 1.91 -3.32 -1.79; Si -3.83 0.00 -1.79; Si 0.11 4.28 -0.38; Si -3.77 -2.05 -0.38; Si 3.66 -2.24 -0.38; C 3.51 -0.95 2.43; C -0.94 3.51 2.43; C -2.57 -2.57 2.43; Co 3.76 2.15 -1.16; Co -0.02 -4.33 -1.16; Co -3.74 2.19 -1.16; Si 1.28 1.28 4.39; Si 0.46 -1.75 4.39; Si -1.75 0.47 4.39; C 1.76 -0.48 4.96; C -0.47 1.76 4.96; C -1.30 -1.29 4.96; C 2.13 4.22 2.41; C 2.59 -3.96 2.41; C -4.72 -0.26 2.41; Si -1.86 1.10 -4.88; Si 1.89 1.06 -4.88; Si -0.03 -2.17 -4.88; C 4.32 2.02 2.46; C -3.92 2.73 2.46; C -0.41 -4.76 2.46; Si -3.75 2.18 -3.38; Co 3.75 -0.03 -4.02; Si 3.76 2.16 -3.38; Si -0.01 -4.34 -3.38; Co -1.85 3.26 -4.02; Co -1.90 -3.23 -4.02; Co 1.88 3.26 -4.07; Co 1.88 -3.26 -4.07; Co -3.77 0.00 -4.07; Si 3.49 -0.98 4.32; Si -0.90 3.51 4.32; Si -2.60 -2.53 4.32; Si 5.25 -1.46 1.67; Co 5.54 -1.14 -0.81; Si -5.22 1.49 1.85; Si -5.61 1.12 -0.45; Si -3.81 4.35 -0.45; Co 3.86 -4.40 -0.81; C 2.59 2.52 4.98; C 0.89 -3.51 4.98; C -3.48 0.98 4.98; Si 0.00 0.00 -6.40; Si 4.28 -4.48 1.67; Si 2.15 4.25 4.32; Si 2.61 -3.99 4.32; Si -4.76 -0.27 4.32; Si 4.33 2.01 4.36; Si -3.91 2.74 4.36; Si -0.42 -4.76 4.36; Si 0.01 4.34 -4.84; Si 3.75 -2.18 -4.84; Si -3.77 -2.16 -4.84; Si -4.32 4.50 1.85; Si 5.63 -1.10 -3.24; Si 3.77 -4.34 -3.24; Si 5.64 -3.25 -1.77; Si -5.64 3.26 -1.82; C 0.42 4.77 4.92; C 3.92 -2.74 4.92; C -4.34 -2.02 4.92; C 4.78 0.26 4.95; C -2.61 4.01 4.95; C -2.17 -4.27 4.95; C 5.64 -3.26 2.32; Si 1.76 -0.48 6.83; Si -0.47 1.76 6.83; Si -1.29 -1.28 6.83; Si 3.79 0.03 -6.30; Si -1.92 3.27 -6.30; Si -1.87 -3.29 -6.30; Si 1.90 3.17 -6.36; Si -3.70 0.06 -6.36; Si 1.79 -3.23 -6.36; C 0.00 0.00 7.37; Si -3.75 4.33 -4.85; Si -5.65 1.08 -4.85; Co 1.94 0.98 -7.21; Co -1.82 1.19 -7.21; Co -0.12 -2.17 -7.21; Co 5.64 -3.26 -4.03; Co -5.64 3.25 -4.09; Si 2.58 2.53 6.86; Si 0.90 -3.50 6.86; Si -3.49 0.97 6.86; Si 5.64 -3.26 4.24; C 0.82 3.01 7.45; C 2.20 -2.22 7.45; C -3.02 -0.80 7.45; C 3.02 0.80 7.48; C -2.20 2.22 7.48; C -0.82 -3.02 7.48; C -5.64 3.25 4.96; Si -1.93 -0.94 -7.98; Si 0.15 2.14 -7.98; Si 1.78 -1.21 -7.98; Si 0.42 4.77 6.82; Si 3.92 -2.74 6.82; Si -4.34 -2.02 6.82; Co -0.04 4.30 -7.15; Co 3.74 -2.12 -7.15; Si 4.76 0.26 6.85; Si -2.60 3.99 6.85; Co -3.71 -2.19 -7.15; Si -2.16 -4.25 6.85; Si 7.38 -3.82 1.67; Si -7.38 3.78 1.86; Si -7.50 4.30 -0.45; Co 7.52 -4.22 -0.81; Si 5.64 -3.26 -6.29; Si 3.75 2.15 -8.00; Si -3.74 2.17 -8.00; Si -0.02 -4.32 -8.00; Si -5.64 3.25 -6.36; Co -5.61 1.12 -7.17; Co -3.81 4.34 -7.17; Si 0.00 0.00 9.22; C 5.22 -1.50 7.46; C -5.22 1.50 7.46; Si 7.51 -4.33 -3.24; Si -5.64 3.25 6.85; Si 3.71 -4.31 -7.61; Si 5.69 -1.06 -7.61; Si 2.00 0.77 -9.46; Si -1.67 1.34 -9.46; Si -0.33 -2.12 -9.46; C 4.33 -4.50 7.46; C -4.33 4.49 7.46; Si 0.76 2.98 9.34; Si 2.20 -2.15 9.34; Si -2.96 -0.83 9.34; Si 2.99 0.85 9.40; Si -2.24 2.17 9.40; Si -0.76 -3.02 9.40; Si -7.52 4.35 -4.85; C 1.18 1.27 9.96; C 0.51 -1.65 9.96; C -1.69 0.38 9.96; Si 0.25 4.25 -9.42; Si 3.55 -2.35 -9.42; Si -3.81 -1.91 -9.42; C 3.52 -0.88 9.92; C -1.00 3.49 9.92; C -2.53 -2.61 9.92; Co 0.56 2.13 -10.38; Co 1.57 -1.55 -10.38; Co -2.12 -0.58 -10.38; Si -5.22 1.49 9.34; Si 5.24 -1.48 9.36; Si 0.00 0.00 -10.95; C 2.13 4.20 9.89; C 2.57 -3.94 9.89; C -4.70 -0.26 9.89; Si -3.84 4.27 -9.44; Si -5.66 1.18 -9.44; C 4.35 2.07 10.02; C -0.38 -4.80 10.02; C -3.97 2.73 10.02; C 7.37 -3.77 7.46; C -7.37 3.77 7.46; Co 5.39 -1.12 -9.76; Co -7.50 4.30 -7.17; Si -4.32 4.50 9.34; Si 4.30 -4.49 9.36; Co 3.72 2.08 -10.43; Co -0.06 -4.26 -10.43; Co -3.66 2.18 -10.43; Co 3.91 -4.54 -9.76; Si 3.61 -0.41 -10.88; Si -1.45 3.33 -10.88; Si -2.16 -2.92 -10.88; Si 7.51 -4.40 -7.61; Si 2.08 3.74 -10.93; Si 2.20 -3.67 -10.93; Si -4.28 -0.08 -10.93; C 5.64 -3.26 10.00; Si -7.38 3.77 9.34; Si 7.37 -3.80 9.36; Si 5.64 -3.26 -10.70; Si -7.42 4.30 -9.44; Si -5.64 3.25 -11.05; Co 7.61 -4.11 -9.76"}, "notes_on_the_results": {"doubts": ["In a form that counts in the perfect crystal, the pushed Co atom lies 4.7 Å from the guest. So they're nearly two separate defects, which in our tests of CoSi2 gained nothing by parting further."]}, "run_times": ["relaxations with the learned potential PET-MAD, which propose the guest's sites, 4 runs (96 to 212 atoms): 114 to 568 s each on 16 vCPUs (AMD EPYC, Intel Xeon).", "r²SCAN relaxation, 12 runs (96 to 213 atoms): 70 to 937 s each on 8 vCPUs (AMD EPYC, Intel Xeon).", "r²SCAN single point, with a search for lower electronic states, in the DFT code, 3 runs (96 to 97 atoms): 429 to 477 s each on 8 vCPUs (AMD EPYC).", "PBEsol stresses of the perfect crystal, for its lattice, in the DFT code (3 atoms): 6 s on 16 vCPUs (AMD EPYC).", "PBEsol single point, with a search for lower electronic states, in the DFT code, 2 runs (96 to 97 atoms): 167 to 176 s each on 8 vCPUs (AMD EPYC).", "RPBE stresses of the perfect crystal, for its lattice, in the DFT code (3 atoms): 6 s on 16 vCPUs (AMD EPYC).", "RPBE single point, with a search for lower electronic states, in the DFT code, 2 runs (96 to 97 atoms): 163 to 180 s each on 8 vCPUs (AMD EPYC).", "r²SCAN single point, with a search for lower electronic states, in the DFT code, 3 runs (212 to 213 atoms): 815 to 1,268 s each on 16 vCPUs (AMD EPYC, Intel Xeon).", "r²SCAN single point, with a search for lower electronic states, in the DFT code, 4 runs (213 atoms): 39 to 81 s each on one H100.", "PBEsol single point, with a search for lower electronic states, in the DFT code, 2 runs (212 to 213 atoms): 19 to 22 s each on one H200.", "PBEsol single point, with a search for lower electronic states, in the DFT code (212 atoms): 337 s on 16 vCPUs (AMD EPYC).", "RPBE single point, with a search for lower electronic states, in the DFT code, 2 runs (212 to 213 atoms): 21 to 27 s each on one H200.", "RPBE single point, with a search for lower electronic states, in the DFT code (212 atoms): 403 s on 16 vCPUs (AMD EPYC).", "r²SCAN relaxation, 5 runs (212 to 213 atoms): 425 to 1,228 s each on 16 vCPUs (AMD EPYC, Intel Xeon).", "r²SCAN relaxation, 5 runs (212 to 213 atoms): 21 to 63 s each on one H100.", "r²SCAN single point, with a search for lower electronic states, in the DFT code, 3 runs (212 to 213 atoms): 33 to 103 s each on one H200.", "r²SCAN relaxation, 3 runs (212 to 213 atoms): 20 to 26 s each on one H200.", "PBEsol single point, with a search for lower electronic states, in the DFT code, 2 runs (213 atoms): 25 to 64 s each on one H100.", "RPBE single point, with a search for lower electronic states, in the DFT code, 2 runs (213 atoms): 25 to 56 s each on one H100."]}